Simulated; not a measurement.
{"formula": "MnB2", "space_group": "P6/mmm", "property": "relaxed structure and ground state", "method": {"name": "PBE+D3", "program": "dft", "in_general": "The crystal is relaxed with density functional theory in a plane-wave PAW code, using PBE+D3, with spin. That is PBE, a GGA functional, with the D3(BJ) correction for dispersion forces. DFT starts from a learned potential's guess (PET-MAD or PET-OMat) where that lies near the starting structure, and from the starting structure too where the guess goes far. A few collinear magnetic orders are tried wherever a moment survives, and the relaxation keeps the starting symmetry unless such an order lowers it. All this is at 0 K, for perfectly ordered crystals, without zero-point energy, spin–orbit coupling or a Hubbard U."}, "structure": {"cell": {"a": 2.979, "c": 2.905}, "sites": [["Mn", "1a", 0, 0, 0], ["B", "2d", "1/3", "2/3", 0.5]], "relaxed_in": "PBE+D3", "starting_structure": "a measured one from the Crystallography Open Database", "before_relaxation": {"space_group": "P6/mmm", "cell": {"a": 3.007, "c": 3.037}, "sites": [["Mn", "1a", 0, 0, 0], ["B", "2d", "1/3", "2/3", 0.5]]}}, "values": {"volume_Å3_per_atom": 7.44, "density_g_per_cm3": 5.69, "formation_energy_eV_per_atom": -0.356, "band_gap_eV": 0.0, "magnetic_order": "antiferromagnetic", "net_spin_moment_μB_per_formula_unit": 0.0, "largest_atomic_spin_moment_μB": 2.13}, "measured": ["Measured at an unlisted temperature: a = 3.007 Å and c = 3.037 Å (Acta Chemica Scandinavica, 1960; COD 9015638). The relaxed volume is 6.1% smaller."], "notes_on_the_results": {"notes": ["Relaxed MnB₂: space group P6/mmm, 3 atoms in the primitive cell, 7.44 Å³ per atom, 5.69 g/cm³", "Neighbours: Mn has 12 B at 2.25 Å and 8 Mn (2 at 2.90 and 6 at 2.98 Å). B has 3 B at 1.72 Å and 6 Mn at 2.25 Å.", "Formation energy: −0.356 eV per atom, from antiferromagnetic γ-Mn (space group I4/mmm, not its usual form) and α-rhombohedral B (space group R-3m).", "Magnetism: antiferromagnetic, with no net moment. Spins are opposed in all of the Mn–Mn pairs at 2.90 Å and in none at 2.98 Å. The spins form alternating (001) layers, 2.9 Å apart. The moments within atomic spheres, whose radii are about 0.4 of each atom's shortest bond and so grow with it, are Mn ±2.13 μB.", "This is the lowest state found from 13 collinear starts. On the structure relaxed from parallel spins, rougher runs with fewer k-points give the states these energies in meV per Mn, by the share of Mn–Mn pairs that are opposed: this order (all at 2.90 Å, none at 2.96 Å and none at 5.13 Å), −47; half at 2.90 Å, none at 2.96 Å and none at 5.13 Å, −1.8; parallel (1.7 μB on Mn), 0; none at 2.90 Å, 1/3 at 2.96 Å and 2/3 at 5.13 Å (1.6 μB on Mn), +63. With each relaxed and with the full k-points, this state lies 51 meV per Mn below parallel spins. The list leaves out further states, from +153 up.", "Band gap (PBE+D3): none, so it is a metal. Its electrons could fill whole bands, but these overlap the next by at least 0.91 eV. The density of states at the Fermi level, averaged over about 0.1 eV, is 0.17 per eV per atom."]}, "run_times": {"this_calculation": ["PBE+D3 single point, 16 runs: from 1 s (3 atoms, 8×8×8 k-mesh, spin-polarised) to 18 s (6 atoms, 2,601 k-points, spin-polarised) on 4 vCPUs, summing to 74 s.", "PBE+D3 relaxation, 2 runs (spin-polarised, 5 steps): 7 s (3 atoms, 1,911 k-points) and 16 s (6 atoms, 1,183 k-points) on 4 vCPUs (AMD EPYC).", "PBE+D3 relaxation, 2 runs (spin-polarised): 8 s (3 atoms, 11,132 k-points, 6 steps) and 19 s (6 atoms, 1,215 k-points, 7 steps) on 16 vCPUs (AMD EPYC).", "PBE+D3 single point with band energies (6 atoms, 2,601 k-points, bands at 372 k-points, spin-polarised): 14 s on 4 vCPUs (AMD EPYC).", "s-dftd3, D3 dispersion energies at several volumes (3 atoms): 1 s on 4 vCPUs (AMD EPYC).", "Together these used 15 vCPU-minutes."]}}